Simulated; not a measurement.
{"formula": "Y2MnO2Se2", "space_group": "C2/m", "property": "orbital make-up of the electronic states", "method": {"name": "r²SCAN, with Löwdin's projections of the states", "program": "our DFT code", "known_error": "In our tests on 61 crystals, our DFT code and VASP agreed within 0.05 eV on a centre and 1 point on a share nine times in ten, but another choice of orbitals often changes a share by 10 to 60% of itself, and typically moves a centre by 0.1 eV, or by 0.3 for an early metal's d and 0.7 for a metal's p."}, "notes": ["Our DFT code projects the states on free atoms' orbitals, made orthogonal by Löwdin's method, and our own script averages over energy, so counts and shares are approximate.", "A shell's centre is the mean energy of the middle 80% of its filled states, over all its element's atoms, and its marks are the means around their 10% and 90% points. Its count includes its share of the bonds, so a formally empty shell has one too.", "What a shell has below the lowest energy that is counted, as in the 2s bands of N, O and F, is left out, so its count can be short.", "Energies are from the valence-band top, and states are counted down to −12 eV. A shell may have gaps between its marks, so its centre is a mean and needn't be a level. Weight in a distant band can pull a mark far out, and the centre too.", "The shares of the highest filled and the lowest empty state are means over any states that are degenerate with them. Those within 0.3 eV can differ, since a flatter band nearby can outweigh that state.", "The rest of the states lies in shells that aren't named, such as most elements' outer s, or in no orbital, as between the atoms. Most metals' empty p shells aren't projected on, so their neighbours' counts and shares take in part of that weight.", "The d shell of Y is wide enough to take in part of the neighbours' states, so its weight in the filled states can be too high.", "These states are calculated without spin–orbit coupling, which would split Se 4p.", "The remaining notes are on the crystal's structure and ground state.", "r²SCAN can choose the wrong magnetic order, or give one to a crystal that really has none."], "caution": "The crystal's structure or ground state is in some doubt; see the notes after the results.", "structure": {"cell": {"a": 11.307, "b": 3.773, "c": 6.975, "beta": 122.05}, "sites": [["Y", "4i", 0.1912, 0, 0.7504], ["Mn", "2a", 0, 0, 0], ["O", "4i", 0.2007, 0, 0.0827], ["Se", "4i", 0.4332, 0, 0.6671]], "relaxed_in": "r²SCAN", "starting_structure": "a calculated one from the Alexandria database"}, "values": {"filled_shells": {"Y 4d": {"electrons_per_atom": 1.3, "centre_eV": -4.07, "lower_mark_eV": -5.7, "upper_mark_eV": -1.6}, "Mn 3d": {"electrons_per_atom": 5.2, "centre_eV": -2.88, "lower_mark_eV": -5.0, "upper_mark_eV": -0.8}, "O 2p": {"electrons_per_atom": 5.0, "centre_eV": -4.6, "lower_mark_eV": -5.8, "upper_mark_eV": -2.6}, "Se 4p": {"electrons_per_atom": 4.9, "centre_eV": -2.81, "lower_mark_eV": -4.8, "upper_mark_eV": -1.2}}, "shares_within_0.3_eV_of_the_valence_band_top_percent": {"Mn 3d": 43, "Se 4p": 28, "O 2p": 17, "Y 4d": 7, "the rest": 5}, "shares_within_0.3_eV_of_the_conduction_band_bottom_percent": {"Y 4d": 46, "Mn 3d": 37, "Se 4p": 4, "O 2p": 3, "the rest": 11}, "shares_of_the_highest_filled_state_percent": {"Mn 3d": 43, "Se 4p": 29, "O 2p": 19, "Y 4d": 4, "the rest": 5}, "shares_of_the_lowest_empty_state_percent": {"Mn 3d": 44, "Y 4d": 36, "Se 4p": 4, "O 2p": 3, "the rest": 14}}, "ground_state": {"method": "r²SCAN", "program": "our DFT code", "energy_above_hull_meV_per_atom": 72, "magnetic_order": "antiferromagnetic"}, "notes_on_the_results": {"notes": ["The remaining notes are on the crystal's structure and ground state.", "Another structure of this formula, one built by analogy with a form of Ce₂MnO₂Se₂, in space group P-4m2, lies 55 meV per atom below the crystal.", "Without a U, the gap in r²SCAN of a compound with moments on an open d shell can be several times too narrow."]}, "run_times": {"this_property": ["Our DFT code, r²SCAN single point with density of states (14 atoms, 100 k-points, 880-point k-mesh for the density of states, spin-polarised): 1.8 min on 16 vCPUs (Intel Xeon)."]}}